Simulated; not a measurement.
{"formula": "PtHg2", "space_group": "P4/mmm", "property": "sound speeds, the Debye temperature, and rough estimates of the thermal conductivity", "method": {"name": "Christoffel's equation for sound, starting from the crystal as relaxed in PBE", "program": "dft", "run_in": "PBE", "by_quantity": ["Debye temperature, longitudinal speed of sound, transverse speed of sound: PBE, from the elastic constants"], "in_general": "The elastic constants, from strained cells in the ground state's own method, give the speeds and the Debye temperature. Cahill's model gives the conductivity of a glass, and Slack's formula a rough one for the crystal, with no scattering calculated and the anharmonicity guessed from Poisson's ratio. In our test on 51 measured crystals, with r²SCAN's elastic constants, Slack's was typically off by a factor of 2.6, either way. The ground state's own program gives the stresses. Our own scripts fit the elastic constants to them, and apply the published formulas."}, "structure": {"cell": {"a": 4.831, "c": 2.972}, "sites": [["Pt", "1a", 0, 0, 0], ["Hg", "2e", 0, 0.5, 0.5]], "relaxed_in": "PBE", "starting_structure": "a measured one from the Crystallography Open Database"}, "values": {"longitudinal_sound_speed_of_a_polycrystal_in_km/s": 2.9, "shear_sound_speed_of_a_polycrystal_in_km/s": 1.35, "Debye_mean_of_the_sound_speeds_in_km/s": 1.48, "highest_sound_speed_in_any_direction_in_km/s": 3.6, "lowest_sound_speed_in_any_direction_in_km/s": 0.83, "acoustic_impedance_of_a_polycrystal_in_MRayl": 41.4, "Debye_temperature_from_the_elastic_constants_in_K": 155, "least_lattice_thermal_conductivity_at_300_K_by_Cahill's_model_in_W/(m_K)": 0.37, "lattice_thermal_conductivity_at_300_K_by_Slack's_formula_in_W/(m_K)": null}, "notes_on_the_results": {"notes": ["Sound, from the elastic constants by the DFT code's PBE: in a polycrystal 2.90 km/s lengthwise and 1.35 in shear, from a bulk modulus of 85.1 GPa, a shear modulus of 26.0 GPa and a density of 14.28 g/cm³. Its acoustic impedance is 41.4 MRayl.", "The three waves' speeds in km/s are 3.04, 1.31 and 0.83 along a; 3.60, 1.31 and 1.31 along c. Over all directions they range from 0.83 to 3.60.", "Debye temperature: 155 K, from a mean speed of 1.48 km/s, which is over the single crystal's directions and weights the slowest waves most.", "Cahill's model gives 0.37 W/(m K) at 300 K for the conductivity that its lattice would have as a glass, which is roughly the least that it could have.", "In PBE it is a metal, whose electrons carry and scatter heat, so Slack's estimate is left out."]}, "run_times": {"this_calculation": ["PBE relaxation in a fixed cell for the elastic constants, 4 runs (3 atoms, 5,625 k-points, 1 step): 5 to 8 s each on 16 vCPUs (AMD EPYC), summing to 26 s."]}}